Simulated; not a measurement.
{"formula": "C12H5Cl2N5O7", "space_group": "P-1", "property": "spin–orbit splittings at the band edges", "method": {"name": "r²SCAN with spin–orbit coupling", "program": "dft", "known_error": "In our tests on 11 semiconductors with no atom heavier than tellurium, r²SCAN's split-off energies were typically 5% under the measured ones (in Carrier and Wei, arXiv:cond-mat/0403409), while its gaps are usually too narrow, and its spin splittings have had only one test against measurement (Sakano et al., arXiv:1205.3005)."}, "notes": ["The bands, and so the gap, were made self-consistent with spin–orbit coupling, with no atom moved.", "The crystal has an inversion, which with time reversal keeps every level twofold, so no band's spins are split.", "Coordinates of k are in the reciprocal axes of the conventional cell.", "The remaining notes are on the crystal's structure and ground state.", "In a crystal of molecules, the gap in r²SCAN+rVV10 was typically 35 to 45% narrower than by G₀W₀ in our tests."], "values": {"r²SCAN_gap_without_the_coupling_eV": 2.29, "r²SCAN_gap_with_the_coupling_eV": 2.29, "valence_top_at": "near k = (0.12, −0.46, 0.17)", "conduction_bottom_at": "near k = (−0.42, 0.46, 0.33)", "valence_spin_splitting_meV": 0, "valence_spin_splitting_coefficient_α_eV_Å": 0, "conduction_spin_splitting_meV": 0, "conduction_spin_splitting_coefficient_α_eV_Å": 0}, "structure": {"cell": {"a": 8.087, "b": 8.271, "c": 12.363, "alpha": 93.66, "beta": 101.22, "gamma": 120.32}, "sites": [["C", "2i", 0.1049, 0.2367, 0.0921], ["C", "2i", 0.1378, 0.3063, 0.9944], ["C", "2i", 0.2055, 0.1519, 0.1383], ["C", "2i", 0.23, 0.7946, 0.5798], ["C", "2i", 0.2341, 0.6956, 0.4864], ["C", "2i", 0.2418, 0.9676, 0.5772], ["C", "2i", 0.2392, 0.7685, 0.3888], ["C", "2i", 0.2519, 0.0379, 0.4785], ["C", "2i", 0.2447, 0.9391, 0.3787], ["C", "2i", 0.2661, 0.2874, 0.9414], ["C", "2i", 0.3421, 0.1402, 0.0917], ["C", "2i", 0.3691, 0.206, 0.9927], ["H", "2i", 0.0026, 0.248, 0.132], ["H", "2i", 0.0615, 0.3735, 0.9574], ["H", "2i", 0.2459, 0.0492, 0.6507], ["H", "2i", 0.2329, 0.5643, 0.4892], ["H", "2i", 0.4225, 0.0778, 0.1302], ["O", "2i", 0.0393, 0.0855, 0.2769], ["O", "2i", 0.1268, 0.6276, 0.201], ["O", "2i", 0.2103, 0.2787, 0.5441], ["O", "2i", 0.3376, 0.7838, 0.9874], ["O", "2i", 0.393, 0.3305, 0.4276], ["O", "2i", 0.3538, 0.6006, 0.3094], ["O", "2i", 0.4708, 0.1365, 0.8442], ["N", "2i", 0.1656, 0.0752, 0.2387], ["N", "2i", 0.2401, 0.6578, 0.2916], ["N", "2i", 0.2871, 0.2302, 0.4835], ["N", "2i", 0.2657, 0.0025, 0.2785], ["N", "2i", 0.4885, 0.8139, 0.0543], ["Cl", "2i", 0.2131, 0.7003, 0.7002], ["Cl", "2i", 0.2989, 0.3723, 0.8197]], "relaxed_in": "r²SCAN+rVV10", "starting_structure": "a measured one from the Crystallography Open Database"}, "ground_state": {"method": "r²SCAN+rVV10", "program": "dft", "energy_above_hull_meV_per_atom": 626, "magnetic_order": "none"}, "notes_on_the_results": {"notes": ["Without the coupling, neither edge is a threefold level that lies clear of the other bands, so no split-off energy is given."]}, "run_times": {"this_property": ["r²SCAN single point, 2 runs (62 atoms): 16 s (18 k-points) and 46 s (75 k-points) on 16 vCPUs (Intel Xeon).", "r²SCAN single point with band energies, 3 runs (62 atoms, 18 k-points): from 14 s (bands at 30 k-points) to 57 s (bands at 96 k-points) on 16 vCPUs, summing to 1.9 min.", "r²SCAN+SOC single point with band energies (62 atoms, 18 k-points, with a search for the band edges over many further k-points): 57 s on 16 vCPUs (Intel Xeon).", "Together these used 62 vCPU-minutes."]}}